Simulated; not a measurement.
{"formula": "TiTa3Nb6", "space_group": "P2_1/m", "property": "Bader charges", "method": {"name": "r²SCAN, with Bader's analysis of the density", "program": "our DFT code", "known_error": "In our tests on over 100 crystals, our DFT code's and VASP's mean charges of an element differed by 0.01 e in the median, and by about 0.3 e at most, in perchlorates, where our DFT code's match a calculation with all the electrons."}, "notes": ["Sites are numbered by element in the order of the structure's list, and are given only where an element's atoms differ by 0.05 e or more.", "A Bader charge is not an oxidation state: in a salt it's usually smaller, and in an alloy it also counts how the atoms share the space.", "Our own script averages the atoms' charges, and gives any maximum of the density on a bond between two like atoms of a non-metal or metalloid to those atoms.", "Electrons between the atoms, as in an electride, count as an atom's unless the density has a maximum there.", "The values leave out spin–orbit coupling."], "caution": "The crystal's structure or ground state is in some doubt; see the notes after the results.", "values": {"mean_charges_e": {"Ti": 0.87, "Ta": -0.17, "Nb": -0.06}, "charges_of_unlike_sites_e": {"Ta1": -0.16, "Ta2": -0.2, "Ta3": -0.14, "Nb1": -0.22, "Nb2": 0.02, "Nb3": 0.1, "Nb4": -0.2, "Nb5": -0.09, "Nb6": 0.01}, "mean_basin_volumes_Å3": {"Ti": 12.3, "Ta": 19.1, "Nb": 18.3}}, "structure": {"cell": {"a": 8.109, "b": 4.667, "c": 9.867, "beta": 106.13}, "sites": [["Ti", "2e", 0.0452, 0.25, 0.404], ["Ta", "2e", 0.2544, 0.25, 0.9988], ["Ta", "2e", 0.4434, 0.25, 0.5976], ["Ta", "2e", 0.6548, 0.25, 0.2021], ["Nb", "2e", 0.149, 0.25, 0.7023], ["Nb", "2e", 0.3507, 0.25, 0.3002], ["Nb", "2e", 0.5494, 0.25, 0.8972], ["Nb", "2e", 0.7485, 0.25, 0.5042], ["Nb", "2e", 0.8509, 0.25, 0.7991], ["Nb", "2e", 0.9513, 0.25, 0.0976]], "relaxed_in": "r²SCAN", "starting_structure": "a calculated one from the Alexandria database"}, "ground_state": {"method": "r²SCAN", "program": "our DFT code", "energy_above_hull_meV_per_atom": 24, "magnetic_order": "antiferromagnetic", "kind_of_order_is_decided_in_this_method": false}, "notes_on_the_results": {"notes": ["The remaining notes are on the crystal's structure and ground state.", "The magnetic order is undecided, since the lowest states are too close to rank with confidence. DFT often gives a metal weak moments that the real one lacks, so this one's may not be real."]}, "run_times": {"this_property": ["Our DFT code, r²SCAN single point with Bader charges (20 atoms, 240 k-points, spin-polarised): 7.6 min on 16 vCPUs (Intel Xeon)."]}}